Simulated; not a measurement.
{"property": "hyperfine couplings of a paramagnetic defect, as ESR and ENDOR would see them", "host": "wurtzite GaN", "formula": "GaN", "defect": "As on a site of N next to a vacancy of Ga", "symbol": "As_N–v_Ga", "charge": -2, "spin_S": "1/2", "method": "Every coupling is calculated by DFT, and not measured, in the plane-wave PAW program VASP 6.6.1 (a patched build), with the tensors as in Szász, Hornos, Marsman and Gali (Phys. Rev. B 88, 075202). Each is under its method's name: the screened hybrid HSE06; DD-PBE0, an unscreened hybrid with a share of 1/ε∞ = 0.184 of exact exchange (with ε∞ from r²SCAN in our DFT code); the meta-GGA r²SCAN; or the GGA PBEsol. With less exact exchange a trapped carrier tends to spread further. The cell has 156 sites, on r²SCAN's lattice from our DFT code, with one mean-value k-point, a cutoff of 405 eV and the PAW files As_GW, Ga_d_GW and N. The starting structure and the spin came from an earlier search over sites, shapes and spins, in r²SCAN and HSE06 in our DFT code. HSE06 relaxed it at that spin, aiming at forces under 0.05 eV/Å. Each method was then made self-consistent at that one structure and spin, from HSE06's orbitals. To show the one k-point's error, which is probably smaller in the hybrids, PBEsol was also run on a 2×2×2 Monkhorst–Pack mesh. The contact term includes VASP's perturbative term for the core's polarisation at N, which VASP finds with a GGA's potential in every method. It leaves out the frozen core's polarisation at As and Ga. The calculation is scalar-relativistic, with no spin–orbit coupling, and so has no g shift and no orbital term. It has no vibrations either. Nuclear spins, moments and abundances are from EasySpin's table, after Stone (IAEA INDC(NDS)-0658 and 0650).", "lab_check": "For nuclei other than transition-metal guests' own, the method passed its check against 73 measured couplings of 45 centres: HSE06's median error in a coupling's size was 7%, with 65 within 30%. DD-PBE0's was 7%, r²SCAN's 10% and PBEsol's 19%. HSE06's median error in 16 measured quadrupole couplings' sizes was 8%, and 58 of 71 centres had the point group of their source's model. Signs weren't checked, and many of the measured values were read from abstracts or from others' tables. Another 8 measured centres have no finished calculation.", "known_error": "In tests in HSE06 on a few centres, the largest coupling of the atom with the most spin changed by up to 7% in a cell twice as large (5 centres, in SiC, AlN, Si₃N₄ and HfO₂), by up to 3% with a higher cutoff and finer grids (9 centres), and by under 1% when relaxed further (10). In the first two of those tests, weaker couplings changed by up to 11% and 6%. All of those were at the Γ point. For five more centres in smaller cells of InGaZnO₄, In₂O₃ and ZnO, three of them at a mean-value point, the higher cutoff and finer grids changed none by over 4%. In narrower gaps the spin reaches further, and the errors are larger: for Se⁺ in Si, in PBEsol, 512 sites on a mesh changed the nearest Si's coupling by about 20%, and a weaker one by over a factor of two. Each PAW file was tested on a few small radicals or free ions, against all-electron X2C in PySCF in the same functional, with the coupling's operator by our own code. Each isotope below has VASP's error in a for the worst test with s-like spin, and for the worst with pure p or d spin, whose a comes from polarisation alone, where there was such a test. Those errors are percentages of the all-electron HSE06 value, and a positive one lies on the side away from zero. With p or d spin, much of r²SCAN's and PBEsol's difference from HSE06 in a is this error in the core's treatment, so b and the atoms' spins compare the functionals more fairly. The field gradients weren't tested in that way. Quadrupole couplings of B, Zn, Ga, Ge and In may be somewhat off. Searching 61 defects again, with three times the random moves, found a lower state at 7 of their 183 stable charges (4%).", "definitions": "Couplings are for H = S·A·I, with the state's whole spin S, and include the sign of the isotope's magnetic moment. The isotropic part a is the contact term. The axial part b is half of the dipolar principal value of largest size, so an axial tensor has a + 2b along its axis and a − b across it. At g = 2, 28.0 MHz splits a line by 1 mT. Vzz is the electric field gradient's principal value of largest size, and η is |Vxx − Vyy|/|Vzz|. In the methods other than HSE06, b and Vzz are from the principal values whose axes lie nearest to HSE06's. An atom's spin is the net spin, in electrons, of all the space that is nearer to it than to any other atom, so a vacancy's is shared among its neighbours. The parts by angular momentum are those within its PAW sphere, which misses much of a diffuse orbital and can take in some of a neighbour's. Places are in Å from the defect's middle. They and the axes are in the Cartesian frame of the primitive cell below. A small v is a vacancy.", "structure_in_HSE06": {"in_words": "One As lies 0.72 Å from a 4-fold site of N, with 3 Ga at 2.36 to 2.37 Å and 3 N at 2.75 to 2.77 Å. A 4-fold site of Ga is empty, 1.22 Å from the As.", "atoms_as_element_x_y_z_spin": ["As -0.50 -0.29 -0.20 0.35", "N 0.48 2.26 -0.51 0.12", "N 2.21 -0.73 -0.51 0.12", "N 0.47 0.26 2.34 0.12", "Ga -2.71 0.38 0.28 0.05", "Ga -1.02 -2.53 0.28 0.05", "Ga -1.01 -0.59 -2.50 0.05"]}, "spin_on_all_atoms_by_element": {"HSE06": {"As": 0.35, "Ga": 0.16, "N": 0.49}, "DD-PBE0": {"As": 0.34, "Ga": 0.16, "N": 0.5}, "r²SCAN": {"As": 0.32, "Ga": 0.15, "N": 0.53}, "PBEsol": {"As": 0.29, "Ga": 0.18, "N": 0.54}, "PBEsol on the mesh": {"As": 0.29, "Ga": 0.18, "N": 0.53}}, "isotopes": {"⁷⁵As": {"I": "3/2", "γ/2π_MHz/T": 7.315, "Q_barn": 0.314, "natural_abundance_percent": 100.0, "tests_on_radicals": {"with s-like spin": {"all_electron_a_in_HSE06_MHz": 1127, "VASP's_error_percent": {"HSE06": 2, "r²SCAN": -3, "PBEsol": 3}}, "with pure p spin": {"all_electron_a_in_HSE06_MHz": -25.0, "VASP's_error_percent": {"HSE06": 43, "r²SCAN": 218, "PBEsol": -30}}, "VASP's_error_in_b_in_HSE06_percent": 1}}, "⁶⁹Ga": {"I": "3/2", "γ/2π_MHz/T": 10.248, "Q_barn": 0.171, "natural_abundance_percent": 60.108, "tests_on_radicals": {"with s-like spin": {"all_electron_a_in_HSE06_MHz": 1783, "VASP's_error_percent": {"HSE06": -1, "r²SCAN": -3, "PBEsol": 0}}, "with pure p spin": {"all_electron_a_in_HSE06_MHz": -310, "VASP's_error_percent": {"HSE06": 22, "r²SCAN": 31, "PBEsol": 5}}, "VASP's_error_in_b_in_HSE06_percent": -2}}, "¹⁴N": {"I": "1", "γ/2π_MHz/T": 3.078, "Q_barn": 0.02044, "natural_abundance_percent": 99.632, "tests_on_radicals": {"with s-like spin": {"all_electron_a_in_HSE06_MHz": 127, "VASP's_error_percent": {"HSE06": 2, "r²SCAN": 13, "PBEsol": 5}}, "with pure p spin": {"all_electron_a_in_HSE06_MHz": 26.2, "VASP's_error_percent": {"HSE06": 6, "r²SCAN": 67, "PBEsol": 22}}, "VASP's_error_in_b_in_HSE06_percent": 3}}}, "about_the_shells": "No symmetry was imposed on the runs. The approximate point group has those of the crystal's operations that keep the nearby atoms within 0.07 Å (0.2 Å in a flexible network, if its bonds match), and the main spins and their couplings within 15%, in HSE06 or on a mesh if one was run. Spins and tensors are averaged over it, since the supercell and its k-point often have less symmetry than the defect. Where they split like nuclei by more than that, the group found is too low. A shell is the nuclei of one element that lie about as far from the defect's middle and whose principal values match within about 5% of the largest, by symmetry or by chance. Its values are their mean, and its place, neighbours and axis are those of one of them. Only the defect's own atoms, those with the most spin and the most strongly coupled are given, and none that lies nearly as close to the defect's image in the next cell. The values are for one frozen structure, whose spin can be gathered on fewer atoms than ESR finds. A real centre that hops or tunnels between like distortions shows their average, and one on another of the host's sites may differ.", "approximate_point_group": "Cs", "shells": [{"nucleus": "⁷⁵As", "count": 1, "role": "the defect's own and the one with the most spin in HSE06", "place_Å": "-0.50 -0.29 -0.20", "neighbours": "3 Ga at 2.36 to 2.37 Å", "spin_on_each_atom": {"HSE06": 0.352, "DD-PBE0": 0.335, "r²SCAN": 0.324, "PBEsol": 0.288, "PBEsol on the mesh": 0.286}, "spin_in_its_sphere_in_HSE06": {"s": 0.087, "p": 0.164, "d": -0.001}, "isotropic_a_MHz": {"HSE06": 1984, "DD-PBE0": 1913, "r²SCAN": 1810, "PBEsol": 1707, "PBEsol on the mesh": 1696}, "axial_b_MHz": {"HSE06": 107, "DD-PBE0": 102, "r²SCAN": 97.6, "PBEsol": 85.4, "PBEsol on the mesh": 85.0}, "principal_values_in_HSE06_MHz": [2197, 1877, 1876], "axis_of_b_in_HSE06": "0.82 0.47 0.33", "quadrupole_coupling_eQVzz/h_MHz": {"HSE06": 169, "DD-PBE0": 163, "r²SCAN": 152, "PBEsol": 142, "PBEsol on the mesh": 144}, "η_in_HSE06": 0.07}, {"nucleus": "⁶⁹Ga", "count": 2, "place_Å": "-2.71 0.38 0.28", "from_the_nearest_atom_with_the_most_spin_Å": 2.36, "neighbours": "3 N at 1.95 to 1.97 Å and 1 As at 2.36 Å", "spin_on_each_atom": {"HSE06": 0.051, "DD-PBE0": 0.051, "r²SCAN": 0.046, "PBEsol": 0.048, "PBEsol on the mesh": 0.048}, "spin_in_its_sphere_in_HSE06": {"s": 0.005, "p": 0.015, "d": 0.005}, "isotropic_a_MHz": {"HSE06": 82.7, "DD-PBE0": 85.8, "r²SCAN": 77.0, "PBEsol": 101, "PBEsol on the mesh": 98.3}, "axial_b_MHz": {"HSE06": 12.1, "DD-PBE0": 11.9, "r²SCAN": 11.4, "PBEsol": 11.0, "PBEsol on the mesh": 11.0}, "principal_values_in_HSE06_MHz": [107, 71.0, 70.2], "axis_of_b_in_HSE06": "-0.63 0.64 0.44", "quadrupole_coupling_eQVzz/h_MHz": {"HSE06": 12.8, "DD-PBE0": 12.6, "r²SCAN": 12.6, "PBEsol": 11.9, "PBEsol on the mesh": 11.9}, "η_in_HSE06": 0.57}, {"nucleus": "⁶⁹Ga", "count": 1, "place_Å": "-1.01 -0.59 -2.50", "from_the_nearest_atom_with_the_most_spin_Å": 2.37, "neighbours": "3 N at 1.94 to 1.97 Å and 1 As at 2.37 Å", "spin_on_each_atom": {"HSE06": 0.045, "DD-PBE0": 0.045, "r²SCAN": 0.04, "PBEsol": 0.043, "PBEsol on the mesh": 0.043}, "spin_in_its_sphere_in_HSE06": {"s": 0.004, "p": 0.012, "d": 0.004}, "isotropic_a_MHz": {"HSE06": 73.7, "DD-PBE0": 77.5, "r²SCAN": 71.0, "PBEsol": 93.4, "PBEsol on the mesh": 93.3}, "axial_b_MHz": {"HSE06": 10.5, "DD-PBE0": 10.4, "r²SCAN": 9.79, "PBEsol": 9.55, "PBEsol on the mesh": 9.52}, "principal_values_in_HSE06_MHz": [94.7, 63.6, 62.8], "axis_of_b_in_HSE06": "-0.20 -0.11 0.97", "quadrupole_coupling_eQVzz/h_MHz": {"HSE06": -9.08, "DD-PBE0": -8.91, "r²SCAN": -8.84, "PBEsol": -8.21, "PBEsol on the mesh": -8.1}, "η_in_HSE06": 0.86}, {"nucleus": "¹⁴N", "count": 3, "place_Å": "2.21 -0.73 -0.51", "from_the_nearest_atom_with_the_most_spin_Å": 2.77, "neighbours": "3 Ga at 1.87 to 1.88 Å", "spin_on_each_atom": {"HSE06": 0.117, "DD-PBE0": 0.119, "r²SCAN": 0.126, "PBEsol": 0.122, "PBEsol on the mesh": 0.121}, "spin_in_its_sphere_in_HSE06": {"s": 0.009, "p": 0.081}, "isotropic_a_MHz": {"HSE06": 22.3, "DD-PBE0": 21.2, "r²SCAN": 24.3, "PBEsol": 18.1, "PBEsol on the mesh": 18.0}, "core's_part_of_a_in_HSE06_MHz": -5.74, "axial_b_MHz": {"HSE06": 5.89, "DD-PBE0": 5.91, "r²SCAN": 6.22, "PBEsol": 5.68, "PBEsol on the mesh": 5.62}, "principal_values_in_HSE06_MHz": [34.1, 16.4, 16.4], "axis_of_b_in_HSE06": "0.93 -0.29 -0.24", "quadrupole_coupling_eQVzz/h_MHz": {"HSE06": -1.62, "DD-PBE0": -1.61, "r²SCAN": -1.57, "PBEsol": -1.5, "PBEsol on the mesh": -1.51}, "η_in_HSE06": 0.11}, {"nucleus": "⁶⁹Ga", "count": 2, "place_Å": "-1.08 3.03 0.19", "from_the_nearest_atom_with_the_most_spin_Å": 3.38, "neighbours": "4 N at 1.87 to 1.97 Å", "spin_on_each_atom": {"HSE06": -0.002, "DD-PBE0": -0.001, "r²SCAN": -0.002, "PBEsol": 0.0, "PBEsol on the mesh": 0.0}, "spin_in_its_sphere_in_HSE06": {"s": -0.001, "p": -0.002, "d": 0.001}, "isotropic_a_MHz": {"HSE06": -19.9, "DD-PBE0": -19.2, "r²SCAN": -23.2, "PBEsol": -18.4, "PBEsol on the mesh": -17.9}, "axial_b_MHz": {"HSE06": -0.21, "DD-PBE0": -0.24, "r²SCAN": -0.29, "PBEsol": -0.39, "PBEsol on the mesh": -0.37}, "principal_values_in_HSE06_MHz": [-20.3, -19.9, -19.5], "quadrupole_coupling_eQVzz/h_MHz": {"HSE06": -25.4, "DD-PBE0": -25.1, "r²SCAN": -24.5, "PBEsol": -23.8, "PBEsol on the mesh": -23.9}, "η_in_HSE06": 0.06}, {"nucleus": "⁶⁹Ga", "count": 3, "place_Å": "-1.10 -0.64 2.81", "from_the_nearest_atom_with_the_most_spin_Å": 3.09, "neighbours": "4 N at 1.87 to 1.98 Å", "spin_on_each_atom": {"HSE06": -0.002, "DD-PBE0": -0.001, "r²SCAN": -0.002, "PBEsol": 0.0, "PBEsol on the mesh": 0.0}, "spin_in_its_sphere_in_HSE06": {"s": -0.001, "p": -0.001, "d": 0.001}, "isotropic_a_MHz": {"HSE06": -18.6, "DD-PBE0": -17.9, "r²SCAN": -21.0, "PBEsol": -17.1, "PBEsol on the mesh": -16.8}, "axial_b_MHz": {"HSE06": 0.4, "DD-PBE0": 0.44, "r²SCAN": 0.54, "PBEsol": 0.63, "PBEsol on the mesh": 0.65}, "principal_values_in_HSE06_MHz": [-19.2, -18.8, -17.8], "axis_of_b_in_HSE06": "0.71 0.41 0.57", "quadrupole_coupling_eQVzz/h_MHz": {"HSE06": -24.7, "DD-PBE0": -24.4, "r²SCAN": -23.8, "PBEsol": -23.1, "PBEsol on the mesh": -23.1}, "η_in_HSE06": 0.11}, {"nucleus": "⁶⁹Ga", "count": 2, "place_Å": "2.05 -0.63 2.76", "from_the_nearest_atom_with_the_most_spin_Å": 3.93, "neighbours": "4 N at 1.87 to 2.00 Å", "spin_on_each_atom": {"HSE06": 0.002, "DD-PBE0": 0.002, "r²SCAN": 0.002, "PBEsol": 0.003, "PBEsol on the mesh": 0.003}, "spin_in_its_sphere_in_HSE06": {"s": -0.001, "d": 0.002}, "isotropic_a_MHz": {"HSE06": -16.5, "DD-PBE0": -15.6, "r²SCAN": -19.6, "PBEsol": -13.2, "PBEsol on the mesh": -12.4}, "axial_b_MHz": {"HSE06": 1.12, "DD-PBE0": 1.19, "r²SCAN": 1.27, "PBEsol": 1.38, "PBEsol on the mesh": 1.37}, "principal_values_in_HSE06_MHz": [-18.2, -17.2, -14.3], "axis_of_b_in_HSE06": "0.67 -0.62 -0.42", "quadrupole_coupling_eQVzz/h_MHz": {"HSE06": -26.0, "DD-PBE0": -25.6, "r²SCAN": -25.0, "PBEsol": -24.2, "PBEsol on the mesh": -24.2}, "η_in_HSE06": 0.39}, {"nucleus": "⁶⁹Ga", "count": 2, "place_Å": "-2.69 -5.22 0.20", "from_the_nearest_atom_with_the_most_spin_Å": 5.41, "neighbours": "4 N at 1.94 to 1.95 Å", "spin_on_each_atom": {"HSE06": 0.003, "DD-PBE0": 0.003, "r²SCAN": 0.003, "PBEsol": 0.004, "PBEsol on the mesh": 0.004}, "spin_in_its_sphere_in_HSE06": {"s": 0.001, "p": 0.002, "d": 0.001}, "isotropic_a_MHz": {"HSE06": 13.1, "DD-PBE0": 14.2, "r²SCAN": 14.5, "PBEsol": 18.3, "PBEsol on the mesh": 21.1}, "axial_b_MHz": {"HSE06": 1.42, "DD-PBE0": 1.46, "r²SCAN": 1.52, "PBEsol": 1.57, "PBEsol on the mesh": 1.55}, "principal_values_in_HSE06_MHz": [16.0, 11.8, 11.6], "axis_of_b_in_HSE06": "-0.20 0.89 -0.41", "quadrupole_coupling_eQVzz/h_MHz": {"HSE06": 3.02, "DD-PBE0": 2.99, "r²SCAN": 3.0, "PBEsol": 2.81, "PBEsol on the mesh": 2.83}, "η_in_HSE06": 0.56}], "agreement_between_methods": {"about": "Each is against HSE06. The overlap is 1 − Σ|s − s′|/Σ(|s| + |s′|) over all atoms, and is 1 where their spins are the same. The counts and the mean are over the shells above that have a principal value of 5 MHz or more in HSE06, and the mean is of the changes' sizes, in the principal value whose axis lies nearest to that of HSE06's largest.", "DD-PBE0": {"overlap_of_the_atoms'_spins": 0.98, "shells_with_the_same_sign_of_a": "8 of 8", "same_strongest_shell": true, "mean_change_in_the_largest_principal_value_percent": 4}, "r²SCAN": {"overlap_of_the_atoms'_spins": 0.96, "shells_with_the_same_sign_of_a": "8 of 8", "same_strongest_shell": true, "mean_change_in_the_largest_principal_value_percent": 11}, "PBEsol": {"overlap_of_the_atoms'_spins": 0.93, "shells_with_the_same_sign_of_a": "8 of 8", "same_strongest_shell": true, "mean_change_in_the_largest_principal_value_percent": 15}}, "host_crystal": {"space_group": "P6_3mc", "primitive_cell_Å": ["3.1839 0.0000 0.0000", "-1.5920 2.7574 0.0000", "0.0000 0.0000 5.1846"], "supercell_matrix": [[3, -1, 1], [-2, -3, 2], [1, -2, -2]], "nearest_image_Å": 12.6}, "run_times": ["a rough start in PBEsol or PBEsol+U, an HSE06 relaxation, and the couplings in HSE06 and then in the three other methods, and in PBEsol on a mesh, in VASP (155 atoms): 11,695 s on 32 vCPUs (Intel Xeon)."]}